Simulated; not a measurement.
{"formula": "CaLaPdSi3", "space_group": "Fmmm", "property": "relaxed structure and formation energy", "method": {"name": "r²SCAN", "program": "dft", "known_error": "On alloys and other crystals with few anions or none in our tests, it missed measured formation enthalpies by 0.05 eV per atom and volumes by 1.5% on average. Its competing phases and elements may have used one too. Put on one zero, their energies agreed within 0.13 meV per atom in nine of ten, but about one magnetic run in fifty ended in another state."}, "notes": ["A learned potential took the relaxation's first steps, and DFT finished it. No distortion of lower symmetry was looked for, except any that an order of spins or orbitals brings, so the crystal may be unstable against one.", "The hull is built from a list of measured and predicted phases of these elements, in the same method. Most of those were relaxed by a learned potential and then loosely by DFT, which in a few left the potential's cell as it was.", "In our tests the cohesive energies of 22 transition metals missed by 0.4 eV per atom on average, and a compound carries its elements' errors in proportion.", "The states at the Fermi level are averaged over about 0.1 eV.", "A label such as Si1 counts that element's sites, in the structure's order.", "Our list of phases has no other structure of this formula, so none was compared."], "structure": {"cell": {"a": 8.304, "b": 8.713, "c": 14.234}, "sites": [["Ca", "8f", 0.25, 0.25, 0.25], ["La", "8h", 0, 0.2529, 0], ["Pd", "8i", 0, 0, 0.1659], ["Si", "8i", 0, 0, 0.3332], ["Si", "16n", 0.247, 0, 0.4162]], "relaxed_in": "r²SCAN", "before_relaxation": {"source": "a guess, made by putting other elements into another crystal's structure, and relaxing or resizing it with learned potentials", "space_group": "Fmmm", "cell": {"a": 8.28, "b": 8.737, "c": 14.244}, "sites": [["Ca", "8f", 0.25, 0.25, 0.25], ["La", "8h", 0, 0.2495, 0], ["Pd", "8i", 0, 0, 0.1666], ["Si", "8i", 0, 0, 0.334], ["Si", "16n", 0.2465, 0, 0.4167]]}}, "values": {"formation_energy_eV_per_atom": -0.879, "energy_above_hull_meV_per_atom": 0, "cohesive_energy_eV_per_atom": 4.9, "band_gap_eV": 0.0, "states_at_fermi_level_per_eV_per_atom": 0.19, "unenhanced_sommerfeld_coefficient_mJ_per_K2_per_mol_of_atoms": 0.44, "density_g_per_cm3": 4.77, "volume_Å3_per_atom": 21.46, "magnetic_order": "none", "dimensions_of_bonding": 3, "is_polar": false, "nearest_neighbours_Å": {"Si–Si": 2.37, "Pd–Si": 2.38, "La–Si": 3.2, "Ca–Si": 3.22}, "neighbours": {"Ca": "8 Si (4 at 3.22 and 4 at 3.23 Å) and 4 Pd at 3.24 Å", "La": "10 Si (4 at 3.20, 2 at 3.21 and 4 at 3.27 Å) and 2 Pd at 3.23 Å", "Pd": "3 Si (1 at 2.38 and 2 at 2.40 Å), 2 La at 3.23 Å and 4 Ca at 3.24 Å", "Si1": "2 Si at 2.37 Å, 1 Pd at 2.38 Å, 2 La at 3.21 Å and 4 Ca at 3.23 Å", "Si2": "2 Si at 2.37 and 2.38 Å, 1 Pd at 2.40 Å, 4 La (2 at 3.20 and 2 at 3.27 Å) and 2 Ca at 3.22 Å"}, "lowest_mixture_of_other_formulas": [{"formula": "Ca2PdSi3", "space_group": "P6/mmm", "share_of_atoms": 0.5, "formation_energy_eV_per_atom": -0.733, "structure_is_by_analogy": true}, {"formula": "La2PdSi3", "space_group": "P6/mmm", "share_of_atoms": 0.5, "formation_energy_eV_per_atom": -0.984, "structure_is_by_analogy": true}], "energy_above_that_mixture_meV_per_atom": -21}, "notes_on_the_results": {"notes": ["The formation energy is relative to fcc Ca, double hcp La, fcc Pd (ferromagnetic in r²SCAN, unlike the real metal; the moments lower that metal by about 10 meV per Pd atom) and diamond Si.", "The relaxed crystal is itself among the listed phases, one built by analogy with a form of CaLaAuSi₃.", "No lower state came from starting with parallel spins.", "Its electrons could fill whole bands, but these overlap the next by at least 0.95 eV."]}, "run_times": {"relaxation_and_ground_state": ["The learned potential PET-MAD, first guess at the structure, which DFT may not use (12 atoms): 12 s on 4 vCPUs (Intel Xeon).", "r²SCAN single point, 4 runs (12 atoms): from 13 s (147 k-points, light settings) to 25 s (147 k-points, spin-polarised, light settings) on 4 vCPUs (AMD EPYC), summing to 79 s.", "r²SCAN single point (12 atoms, 360 k-points): 12 s on 16 vCPUs (AMD EPYC).", "r²SCAN relaxation (12 atoms, 144 k-points, 4 steps): 11 s on 16 vCPUs (AMD EPYC).", "r²SCAN single point with band energies (12 atoms, 192 k-points, bands at 160 k-points): 18 s on 16 vCPUs (AMD EPYC).", "Together these used 17 vCPU-minutes."]}}